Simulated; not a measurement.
{"formula": "Ca6InAl2", "space_group": "Immm", "property": "magnetic ground state among collinear orders", "method": {"name": "r²SCAN", "program": "dft", "known_error": "On metals with no moment on V to Ni or in an f shell in our tests, it told rightly whether a magnet has a net moment or is an antiferromagnet in 4 of 7, gave moments to 7 of 18 that have no magnetic order, and made weak magnets' moments several times too large. Its competing phases and elements may have used any of our builds. Put on one zero, their energies agreed within 0.13 meV per atom in nine of ten, but about one magnetic run in fifty ended in another state."}, "notes": ["The moments are spins alone, and a site's is that within a sphere whose radius is about 0.4 of its atom's shortest bond.", "A label such as Ca1 counts that element's sites, in the structure's order.", "The polarisation is averaged over about 0.1 eV."], "caution": "Some of these results are doubtful; see the notes after them.", "structure": {"cell": {"a": 10.152, "b": 10.374, "c": 11.042}, "sites": [["Ca", "8l", 0, 0.2914, 0.3292], ["Ca", "8m", 0.1965, 0, 0.2487], ["Ca", "8n", 0.1811, 0.2731, 0], ["In", "2a", 0, 0, 0], ["In", "2c", 0.5, 0.5, 0], ["Al", "4e", 0.3605, 0, 0], ["Al", "4j", 0.5, 0, 0.3819]], "relaxed_in": "r²SCAN", "starting_structure": "a calculated one from the Alexandria database"}, "values": {"magnetic_order": "ferromagnetic", "kind_of_order_is_decided_in_this_method": false, "net_moment_μB_per_formula_unit": 0.74, "magnetisation_T": 0.03, "site_moments_μB": {"Ca1": 0.03, "Ca2": 0.05, "Ca3": 0.03, "Al1": -0.04, "Al2": -0.04}, "spin_polarisation_at_fermi_level_percent": 39, "list_of_orders": [{"order": "parallel spins", "energy_meV_per_magnetic_atom": 0}, {"order": "no moments", "energy_meV_per_magnetic_atom": 8.4}]}, "ground_state": {"method": "r²SCAN", "program": "dft", "energy_above_hull_meV_per_atom": 49}, "notes_on_the_results": {"notes": ["By their coarse meshes of k-points, the list's energies can be several meV off.", "The magnetic order is undecided, since a rougher run with opposed spins, which are slight within the atomic spheres, ended near or below parallel spins and wasn't followed up. The values are for the lowest of the other states. DFT often gives a metal weak moments that the real one lacks, so this one's may not be real.", "No state is clearly lower than this one, of those found from eight collinear starts. The list's distances and energies, per magnetic atom, are from rougher runs with fewer k-points, on the structure relaxed from parallel spins. With the full k-points, and relaxed only where that promised a gain, the best other state lies 9.9 meV per magnetic atom higher. One rougher run, whose opposed spins are slight within the atomic spheres, ended 1.2 meV per magnetic atom below parallel spins, and isn't counted among the other states. So parallel spins may lead by less or not at all. The atoms that count as magnetic here are all of the Ca, half of the In and all of the Al."]}}